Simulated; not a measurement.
{"series": "Hf0.5Zr0.5O2 with 2 uncompensated anion vacancies, in a cell of 32 formula units, as a (111) film", "what_changes": "the strain", "about": "These values are gathered from the members' own records, and the series may have further members that aren't given here. A pair of members is compared in the methods that have both. The methods disagree on it if two put it in opposite orders, each by more than any stated margin, and it's otherwise too close to tell if one is within that margin. Signs are counted likewise. A percentage is null where the mean size is within the margin. Agreement between methods doesn't show that they're right.", "quantities": [{"quantity": "the monoclinic (P2₁/c) phase's energy over that of the polar phase in the film's named orientation, in meV per formula unit", "methods_and_checks": ["DFT, from structures that the learned potential PET-MAD proposed. Each semilocal functional has its own relaxations, and any other method is a single point on those of r²SCAN+rVV10. A film is a bulk cell, strained from its own composition's stress-free polar phase. This phase takes its lowest orientation on that plane in r²SCAN+rVV10, while the polar one that it's set against isn't turned. The other methods mostly keep that orientation, which needn't be their lowest. The nearest checks against measurements follow, for r²SCAN+rVV10. The tetragonal phase's energy over the monoclinic's at 0 K, against the heats of that change in hot HfO2 and ZrO2: 28% too high on 2 values (mark 30%); the change is 98% off. This missed our marks. Whether the dopants with which one lab found a high remanent polarisation (Y, La, Sr, Ba, Nd, Sm and Er) favour polar over monoclinic HfO2, at 6.25%, more than those with a low one (Al, Ga, In, Mg, Co and Ni): 42 of 42 pairs go the right way. This met our marks. The order within either group wasn't tested. Which way HfO2's phases move with more Y, Sr, Ba, Mg or Ce, against experiment: 5 of 6 go the right way. This met our marks. The wrong one is Mg's."], "members": [{"member": "-2%", "note": "No value, as the monoclinic phase relaxed to a structure nearer to the tetragonal phase."}, {"member": "0%", "note": "Its own record lists a doubt. The cell that is listed as the monoclinic phase is strongly distorted, and lies 33% of the way to the tetragonal phase.", "r²SCAN": 34.0, "PBEsol": 45.7, "LDA": 65.4, "HSE06": 21.1}, {"member": "2%", "r²SCAN+rVV10": -11.7, "r²SCAN": -14.3, "PBEsol": -17.2, "LDA": -13.0, "HSE06": -6.7}]}, {"quantity": "the tetragonal (P4₂/nmc) phase's energy over that of the polar phase in the film's named orientation, in meV per formula unit", "methods_and_checks": ["DFT, from structures that the learned potential PET-MAD proposed. Each semilocal functional has its own relaxations, and any other method is a single point on those of r²SCAN+rVV10. A film is a bulk cell, strained from its own composition's stress-free polar phase. This phase takes its lowest orientation on that plane in r²SCAN+rVV10, while the polar one that it's set against isn't turned. The other methods mostly keep that orientation, which needn't be their lowest. The nearest checks against measurements follow, for r²SCAN+rVV10. The tetragonal phase's energy over the monoclinic's at 0 K, against the heats of that change in hot HfO2 and ZrO2: 28% too high on 2 values (mark 30%); the change is 98% off. This missed our marks. Whether the dopants with which one lab found a high remanent polarisation (Y, La, Sr, Ba, Nd, Sm and Er) favour polar over monoclinic HfO2, at 6.25%, more than those with a low one (Al, Ga, In, Mg, Co and Ni): 42 of 42 pairs go the right way. This met our marks. The order within either group wasn't tested. Which way HfO2's phases move with more Y, Sr, Ba, Mg or Ce, against experiment: 5 of 6 go the right way. This met our marks. The wrong one is Mg's."], "members": [{"member": "-2%", "note": "A cell that was begun as the monoclinic phase ended nearest to the tetragonal one, 14.7 meV per formula unit lower in r²SCAN+rVV10, and isn't counted. Its own record lists a doubt. The cell that is listed as tetragonal is so only on average. It has distorted with the cell's own period, and only 4% of the Hf and Zr that could have eight bonds keep them. An undistorted tetragonal phase would lie higher.", "r²SCAN+rVV10": 18.6, "r²SCAN": 12.3, "PBEsol": 13.0, "LDA": 14.9, "HSE06": 5.2}, {"member": "0%", "r²SCAN+rVV10": 44.0, "r²SCAN": 46.2, "PBEsol": 43.5, "LDA": 32.2, "HSE06": 44.6}, {"member": "2%", "note": "Its own record lists a doubt. The cell that is listed as tetragonal is so only on average. It has distorted with the cell's own period, and only 42% of the Hf and Zr that could have eight bonds keep them. An undistorted tetragonal phase would lie higher.", "r²SCAN+rVV10": 23.3, "r²SCAN": 22.0, "PBEsol": 20.9, "LDA": 16.2, "HSE06": 24.3}], "agreement": {"margin": 2.0, "all methods": {"on_each_member's_sign": {"agree": 3, "disagree": 0}, "on_each_pair's_order": {"agree": 2, "disagree": 0, "too_close_to_tell": 1}}, "r²SCAN against r²SCAN+rVV10": {"on_each_member's_sign": {"agree": 3, "disagree": 0}, "on_each_pair's_order": {"agree": 3, "disagree": 0}, "mean_difference": -1.8, "mean_absolute_difference_as_percent_of_the_mean_size": 11.4, "mean_absolute_difference_in_changes_between_members_as_percent_of_their_mean_size": 33.5}, "PBEsol against r²SCAN+rVV10": {"on_each_member's_sign": {"agree": 3, "disagree": 0}, "on_each_pair's_order": {"agree": 3, "disagree": 0}, "mean_difference": -2.83, "mean_absolute_difference_as_percent_of_the_mean_size": 9.9, "mean_absolute_difference_in_changes_between_members_as_percent_of_their_mean_size": 20.1}, "LDA against r²SCAN+rVV10": {"on_each_member's_sign": {"agree": 3, "disagree": 0}, "on_each_pair's_order": {"agree": 2, "disagree": 0, "too_close_to_tell": 1}, "mean_difference": -7.53, "mean_absolute_difference_as_percent_of_the_mean_size": 26.3, "mean_absolute_difference_in_changes_between_members_as_percent_of_their_mean_size": 31.9}, "HSE06 against r²SCAN+rVV10": {"on_each_member's_sign": {"agree": 3, "disagree": 0}, "on_each_pair's_order": {"agree": 3, "disagree": 0}, "mean_difference": -3.93, "mean_absolute_difference_as_percent_of_the_mean_size": 17.5, "mean_absolute_difference_in_changes_between_members_as_percent_of_their_mean_size": 56.7}}}, {"quantity": "the best-oriented polar phase's energy over that of the polar phase in the film's named orientation, in meV per formula unit", "methods_and_checks": ["DFT, from structures that the learned potential PET-MAD proposed. Each semilocal functional has its own relaxations, and any other method is a single point on those of r²SCAN+rVV10. A film is a bulk cell, strained from its own composition's stress-free polar phase. This phase takes its lowest orientation on that plane in r²SCAN+rVV10, while the polar one that it's set against isn't turned. The other methods mostly keep that orientation, which needn't be their lowest. The nearest checks against measurements follow, for r²SCAN+rVV10. The tetragonal phase's energy over the monoclinic's at 0 K, against the heats of that change in hot HfO2 and ZrO2: 28% too high on 2 values (mark 30%); the change is 98% off. This missed our marks. Whether the dopants with which one lab found a high remanent polarisation (Y, La, Sr, Ba, Nd, Sm and Er) favour polar over monoclinic HfO2, at 6.25%, more than those with a low one (Al, Ga, In, Mg, Co and Ni): 42 of 42 pairs go the right way. This met our marks. The order within either group wasn't tested. Which way HfO2's phases move with more Y, Sr, Ba, Mg or Ce, against experiment: 5 of 6 go the right way. This met our marks. The wrong one is Mg's."]}, {"quantity": "the polar phase's gap, in eV", "methods_and_checks": ["DFT, from structures that the learned potential PET-MAD proposed. Each semilocal functional has its own relaxations, and any other method is a single point on those of r²SCAN+rVV10. A film is a bulk cell, strained from its own composition's stress-free polar phase. The gap counts a defect's level. The nearest checks against measurements follow. The HSE06 gap, against a film of Hf0.5Zr0.5O2: 6% too high on 1 value (mark 10%). This met our marks."], "members": [{"member": "-2%", "r²SCAN+rVV10": 1.76, "r²SCAN": 1.73, "PBEsol": 1.43, "LDA": 1.4, "HSE06": 2.39}, {"member": "0%", "r²SCAN+rVV10": 1.73, "r²SCAN": 1.71, "PBEsol": 1.41, "LDA": 1.38, "HSE06": 2.36}, {"member": "2%", "r²SCAN+rVV10": 1.65, "r²SCAN": 1.63, "PBEsol": 1.33, "LDA": 1.3, "HSE06": 2.26}], "agreement": {"margin": 0.03, "all methods": {"on_each_member's_sign": {"agree": 3, "disagree": 0}, "on_each_pair's_order": {"agree": 2, "disagree": 0, "too_close_to_tell": 1}}, "r²SCAN against r²SCAN+rVV10": {"on_each_member's_sign": {"agree": 3, "disagree": 0}, "on_each_pair's_order": {"agree": 2, "disagree": 0, "too_close_to_tell": 1}, "mean_difference": -0.0233, "mean_absolute_difference_as_percent_of_the_mean_size": 1.4, "mean_absolute_difference_in_changes_between_members_as_percent_of_their_mean_size": 9.1}, "PBEsol against r²SCAN+rVV10": {"on_each_member's_sign": {"agree": 3, "disagree": 0}, "on_each_pair's_order": {"agree": 2, "disagree": 0, "too_close_to_tell": 1}, "mean_difference": -0.323, "mean_absolute_difference_as_percent_of_the_mean_size": 18.9, "mean_absolute_difference_in_changes_between_members_as_percent_of_their_mean_size": 9.1}, "LDA against r²SCAN+rVV10": {"on_each_member's_sign": {"agree": 3, "disagree": 0}, "on_each_pair's_order": {"agree": 2, "disagree": 0, "too_close_to_tell": 1}, "mean_difference": -0.353, "mean_absolute_difference_as_percent_of_the_mean_size": 20.6, "mean_absolute_difference_in_changes_between_members_as_percent_of_their_mean_size": 9.1}, "HSE06 against r²SCAN+rVV10": {"on_each_member's_sign": {"agree": 3, "disagree": 0}, "on_each_pair's_order": {"agree": 2, "disagree": 0, "too_close_to_tell": 1}, "mean_difference": 0.623, "mean_absolute_difference_as_percent_of_the_mean_size": 36.4, "mean_absolute_difference_in_changes_between_members_as_percent_of_their_mean_size": 18.2}}}, {"quantity": "the barrier to uniform reversal by the tetragonal structure, in meV per formula unit", "methods_and_checks": ["DFT, from structures that the learned potential PET-MAD proposed. Each semilocal functional has its own relaxations, and any other method is a single point on those of r²SCAN+rVV10. A film is a bulk cell, strained from its own composition's stress-free polar phase. A barrier is its top over the starting state, so it leaves out the larger climb from any lower structure on the way. Barriers have no measured values. The nearest checks against measurements follow, for r²SCAN+rVV10. The steepest slope of a uniform reversal's energy against its polarisation, on the route where it's least, against the coercive fields along c of (111) HfO2 films with Ce, Y or Zr: 7.7 times as large on 5 values (mark 50%). This missed our marks. Films switch by nuclei and moving walls."], "members": [{"member": "-2%", "note": "Its own record lists a doubt. In LDA, the top of the route by the tetragonal structure didn't settle, so it has no value there. In LDA the band by the tetragonal structure doubles back, so its top isn't counted as this route's barrier. In images of the route by the tetragonal structure, the DFT code warned of no_initial_moments.", "r²SCAN+rVV10": 60.2, "r²SCAN": 55.7, "PBEsol": 57.5, "HSE06": 49.8}, {"member": "0%", "r²SCAN+rVV10": 65.6, "r²SCAN": 63.6, "PBEsol": 63.5, "LDA": 62.1, "HSE06": 61.3}, {"member": "2%", "r²SCAN": 50.5, "LDA": 54.0, "HSE06": 52.0}]}, {"quantity": "the barrier to uniform reversal across the cation planes, in meV per formula unit", "methods_and_checks": ["DFT, from structures that the learned potential PET-MAD proposed. Each semilocal functional has its own relaxations, and any other method is a single point on those of r²SCAN+rVV10. A film is a bulk cell, strained from its own composition's stress-free polar phase. A barrier is its top over the starting state, so it leaves out the larger climb from any lower structure on the way. Barriers have no measured values. The nearest checks against measurements follow, for r²SCAN+rVV10. The steepest slope of a uniform reversal's energy against its polarisation, on the route where it's least, against the coercive fields along c of (111) HfO2 films with Ce, Y or Zr: 7.7 times as large on 5 values (mark 50%). This missed our marks. Films switch by nuclei and moving walls."], "members": [{"member": "-2%", "r²SCAN+rVV10": 112.4, "r²SCAN": 128.3, "PBEsol": 114.4, "LDA": 104.9, "HSE06": 144.0}, {"member": "0%", "r²SCAN+rVV10": 135.0, "r²SCAN": 149.3, "PBEsol": 136.6, "LDA": 130.9, "HSE06": 167.5}, {"member": "2%", "r²SCAN+rVV10": 150.6, "r²SCAN": 164.0, "PBEsol": 150.2, "LDA": 147.3, "HSE06": 183.1}], "agreement": {"margin": 2.0, "all methods": {"on_each_member's_sign": {"agree": 3, "disagree": 0}, "on_each_pair's_order": {"agree": 3, "disagree": 0}}, "r²SCAN against r²SCAN+rVV10": {"on_each_member's_sign": {"agree": 3, "disagree": 0}, "on_each_pair's_order": {"agree": 3, "disagree": 0}, "mean_difference": 14.5, "mean_absolute_difference_as_percent_of_the_mean_size": 11.0, "mean_absolute_difference_in_changes_between_members_as_percent_of_their_mean_size": 6.5}, "PBEsol against r²SCAN+rVV10": {"on_each_member's_sign": {"agree": 3, "disagree": 0}, "on_each_pair's_order": {"agree": 3, "disagree": 0}, "mean_difference": 1.07, "mean_absolute_difference_as_percent_of_the_mean_size": 1.0, "mean_absolute_difference_in_changes_between_members_as_percent_of_their_mean_size": 6.3}, "LDA against r²SCAN+rVV10": {"on_each_member's_sign": {"agree": 3, "disagree": 0}, "on_each_pair's_order": {"agree": 3, "disagree": 0}, "mean_difference": -4.97, "mean_absolute_difference_as_percent_of_the_mean_size": 3.7, "mean_absolute_difference_in_changes_between_members_as_percent_of_their_mean_size": 11.0}, "HSE06 against r²SCAN+rVV10": {"on_each_member's_sign": {"agree": 3, "disagree": 0}, "on_each_pair's_order": {"agree": 3, "disagree": 0}, "mean_difference": 32.2, "mean_absolute_difference_as_percent_of_the_mean_size": 24.3, "mean_absolute_difference_in_changes_between_members_as_percent_of_their_mean_size": 2.4}}}, {"quantity": "the barrier on the lowest free path found, in meV per formula unit", "methods_and_checks": ["DFT, from structures that the learned potential PET-MAD proposed. Each semilocal functional has its own relaxations, and any other method is a single point on those of r²SCAN+rVV10. A film is a bulk cell, strained from its own composition's stress-free polar phase. A barrier is its top over the starting state, so it leaves out the larger climb from any lower structure on the way. On a free path the rows of atoms needn't reverse in step, so its barrier depends on the cell's size. The main method is r²SCAN+rVV10. The other methods have only the saddle that is highest in the main one. Barriers have no measured values. The nearest checks against measurements follow, for r²SCAN+rVV10. The steepest slope of a uniform reversal's energy against its polarisation, on the route where it's least, against the coercive fields along c of (111) HfO2 films with Ce, Y or Zr: 7.7 times as large on 5 values (mark 50%). This missed our marks. Films switch by nuclei and moving walls."], "members": [{"member": "-2%", "r²SCAN+rVV10": 25.7, "r²SCAN": 27.2, "PBEsol": 24.2, "LDA": 25.0, "HSE06": 28.7}, {"member": "0%", "r²SCAN+rVV10": 53.8, "r²SCAN": 58.6, "PBEsol": 52.8, "LDA": 51.7, "HSE06": 63.7}, {"member": "2%", "note": "No value, for a reason that its own record gives."}], "agreement": {"margin": 2.0, "all methods": {"on_each_member's_sign": {"agree": 2, "disagree": 0}, "on_each_pair's_order": {"agree": 1, "disagree": 0}}, "r²SCAN against r²SCAN+rVV10": {"on_each_member's_sign": {"agree": 2, "disagree": 0}, "on_each_pair's_order": {"agree": 1, "disagree": 0}, "mean_difference": 3.15, "mean_absolute_difference_as_percent_of_the_mean_size": 7.9, "mean_absolute_difference_in_changes_between_members_as_percent_of_their_mean_size": 11.7}, "PBEsol against r²SCAN+rVV10": {"on_each_member's_sign": {"agree": 2, "disagree": 0}, "on_each_pair's_order": {"agree": 1, "disagree": 0}, "mean_difference": -1.25, "mean_absolute_difference_as_percent_of_the_mean_size": 3.1, "mean_absolute_difference_in_changes_between_members_as_percent_of_their_mean_size": 1.8}, "LDA against r²SCAN+rVV10": {"on_each_member's_sign": {"agree": 2, "disagree": 0}, "on_each_pair's_order": {"agree": 1, "disagree": 0}, "mean_difference": -1.4, "mean_absolute_difference_as_percent_of_the_mean_size": 3.5, "mean_absolute_difference_in_changes_between_members_as_percent_of_their_mean_size": 5.0}, "HSE06 against r²SCAN+rVV10": {"on_each_member's_sign": {"agree": 2, "disagree": 0}, "on_each_pair's_order": {"agree": 1, "disagree": 0}, "mean_difference": 6.45, "mean_absolute_difference_as_percent_of_the_mean_size": 16.2, "mean_absolute_difference_in_changes_between_members_as_percent_of_their_mean_size": 24.6}}}, {"quantity": "the polarisation that reverses by the tetragonal structure, in μC/cm²", "methods_and_checks": ["DFT, from structures that the learned potential PET-MAD proposed. Each semilocal functional has its own relaxations, and any other method is a single point on those of r²SCAN+rVV10. A film is a bulk cell, strained from its own composition's stress-free polar phase. The nearest checks against measurements follow, for r²SCAN+rVV10. The polarisation by the tetragonal route, against spontaneous ones inferred from Y-doped HfO2 films: 12% off on 3 values (mark 20%). This met our marks. That polarisation, against √3 times the remanent one of (111) HfO2 films with Ce, Y or Zr: 2.1 times as large on 5 values (mark 20%); the changes are 46% off; 2 of 2 go the right way. This missed our marks. A remanent value counts only the part of a film that is polar and switches."], "members": [{"member": "-2%", "note": "Its own record lists a doubt. In images of the route by the tetragonal structure, the DFT code warned of no_initial_moments.", "r²SCAN+rVV10": 60.6, "r²SCAN": 58.1, "PBEsol": 60.9}, {"member": "0%", "r²SCAN+rVV10": 55.9, "r²SCAN": 53.8, "PBEsol": 56.5, "LDA": 59.1}, {"member": "2%", "r²SCAN+rVV10": 50.2, "r²SCAN": 47.8, "PBEsol": 51.2, "LDA": 53.8}], "agreement": {"margin": 0.3, "all methods": {"on_each_member's_sign": {"agree": 3, "disagree": 0}, "on_each_pair's_order": {"agree": 3, "disagree": 0}}, "r²SCAN against r²SCAN+rVV10": {"on_each_member's_sign": {"agree": 3, "disagree": 0}, "on_each_pair's_order": {"agree": 3, "disagree": 0}, "mean_difference": -2.33, "mean_absolute_difference_as_percent_of_the_mean_size": 4.2, "mean_absolute_difference_in_changes_between_members_as_percent_of_their_mean_size": 3.8}, "PBEsol against r²SCAN+rVV10": {"on_each_member's_sign": {"agree": 3, "disagree": 0}, "on_each_pair's_order": {"agree": 3, "disagree": 0}, "mean_difference": 0.633, "mean_absolute_difference_as_percent_of_the_mean_size": 1.1, "mean_absolute_difference_in_changes_between_members_as_percent_of_their_mean_size": 6.7}, "LDA against r²SCAN+rVV10": {"on_each_member's_sign": {"agree": 2, "disagree": 0}, "on_each_pair's_order": {"agree": 1, "disagree": 0}, "mean_difference": 3.4, "mean_absolute_difference_as_percent_of_the_mean_size": 6.4, "mean_absolute_difference_in_changes_between_members_as_percent_of_their_mean_size": 7.0}}}, {"quantity": "the polarisation that reverses across the cation planes, in μC/cm²", "methods_and_checks": ["DFT, from structures that the learned potential PET-MAD proposed. Each semilocal functional has its own relaxations, and any other method is a single point on those of r²SCAN+rVV10. A film is a bulk cell, strained from its own composition's stress-free polar phase. The nearest checks against measurements follow, for r²SCAN+rVV10. The polarisation by the tetragonal route, against spontaneous ones inferred from Y-doped HfO2 films: 12% off on 3 values (mark 20%). This met our marks. That polarisation, against √3 times the remanent one of (111) HfO2 films with Ce, Y or Zr: 2.1 times as large on 5 values (mark 20%); the changes are 46% off; 2 of 2 go the right way. This missed our marks. A remanent value counts only the part of a film that is polar and switches."], "members": [{"member": "-2%", "r²SCAN+rVV10": 62.9, "r²SCAN": 64.7, "PBEsol": 62.8, "LDA": 62.1}, {"member": "0%", "r²SCAN+rVV10": 65.4, "r²SCAN": 66.9, "PBEsol": 65.0, "LDA": 64.5}, {"member": "2%", "r²SCAN+rVV10": 69.0, "r²SCAN": 70.8, "PBEsol": 68.4, "LDA": 67.7}], "agreement": {"margin": 0.3, "all methods": {"on_each_member's_sign": {"agree": 3, "disagree": 0}, "on_each_pair's_order": {"agree": 3, "disagree": 0}}, "r²SCAN against r²SCAN+rVV10": {"on_each_member's_sign": {"agree": 3, "disagree": 0}, "on_each_pair's_order": {"agree": 3, "disagree": 0}, "mean_difference": 1.7, "mean_absolute_difference_as_percent_of_the_mean_size": 2.6, "mean_absolute_difference_in_changes_between_members_as_percent_of_their_mean_size": 4.9}, "PBEsol against r²SCAN+rVV10": {"on_each_member's_sign": {"agree": 3, "disagree": 0}, "on_each_pair's_order": {"agree": 3, "disagree": 0}, "mean_difference": -0.367, "mean_absolute_difference_as_percent_of_the_mean_size": 0.6, "mean_absolute_difference_in_changes_between_members_as_percent_of_their_mean_size": 8.2}, "LDA against r²SCAN+rVV10": {"on_each_member's_sign": {"agree": 3, "disagree": 0}, "on_each_pair's_order": {"agree": 3, "disagree": 0}, "mean_difference": -1.0, "mean_absolute_difference_as_percent_of_the_mean_size": 1.5, "mean_absolute_difference_in_changes_between_members_as_percent_of_their_mean_size": 8.2}}}]}